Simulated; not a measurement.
{"formula": "AuBiAs2", "space_group": "C2/m", "property": "relaxed structure and formation energy", "method": {"name": "r²SCAN", "program": "dft", "known_error": "On compounds other than oxides and halides in our tests, it missed measured formation enthalpies by 0.06 eV per atom and volumes by 1.6% on average. Its competing phases and elements may have used any of our builds. Put on one zero, their energies agreed within 0.13 meV per atom in nine of ten, but about one magnetic run in fifty ended in another state."}, "notes": ["A learned potential took the relaxation's first steps, and DFT finished it. No distortion of lower symmetry was looked for, except any that an order of spins or orbitals brings, so the crystal may be unstable against one.", "The values with spin–orbit coupling rest on a further run, with no atom moved. All the others leave it out.", "The hull is built from a list of measured and predicted phases of these elements, in the same method. Most of those were relaxed by a learned potential and then loosely by DFT, which in a few left the potential's cell as it was.", "In our tests the cohesive energies of 22 transition metals missed by 0.4 eV per atom on average, and a compound carries its elements' errors in proportion.", "Without spin–orbit coupling, which lowers free atoms of Tl, Pb, Bi and Po, the cohesive energy is too high.", "The states at the Fermi level are averaged over about 0.1 eV.", "The formation energy is relative to fcc Au, rhombohedral Bi and black As (not its usual form).", "Our list of phases has no other structure of this formula, so none was compared."], "structure": {"cell": {"a": 11.811, "b": 3.605, "c": 4.837, "beta": 110.63}, "sites": [["Au", "2a", 0, 0, 0], ["Bi", "2d", 0, 0.5, 0.5], ["As", "4i", 0.2334, 0, 0.1545]], "relaxed_in": "r²SCAN", "before_relaxation": {"source": "a calculated one from the Alexandria database", "space_group": "C2/m", "cell": {"a": 11.974, "b": 3.649, "c": 4.856, "beta": 111.01}, "sites": [["Au", "2a", 0, 0, 0], ["Bi", "2d", 0, 0.5, 0.5], ["As", "4i", 0.2336, 0, 0.1565]]}}, "values": {"formation_energy_eV_per_atom": -0.005, "energy_above_hull_meV_per_atom": 33, "cohesive_energy_eV_per_atom": 2.87, "band_gap_eV": 0.0, "states_at_fermi_level_per_eV_per_atom": 0.3, "unenhanced_sommerfeld_coefficient_mJ_per_K2_per_mol_of_atoms": 0.71, "density_g_per_cm3": 9.57, "volume_Å3_per_atom": 24.1, "magnetic_order": "none", "formation_energy_with_spin_orbit_eV_per_atom": -0.002, "band_gap_with_spin_orbit_eV": 0.0, "states_at_fermi_level_with_spin_orbit_per_eV_per_atom": 0.24, "dimensions_of_bonding": 3, "is_polar": false, "nearest_neighbours_Å": {"As–As": 2.46, "Au–As": 2.59, "Bi–As": 3.0}, "neighbours": {"Au": "2 As at 2.59 Å (180° apart) and 4 Bi at 3.02 Å", "Bi": "2 As at 3.00 Å and 4 Au at 3.02 Å", "As": "2 As at 2.46 Å, 1 Au at 2.59 Å and 1 Bi at 3.00 Å"}, "shortest_distances_of_other_pairs_Å": {"Au–Au": 3.61, "Bi–Bi": 3.61}, "lowest_mixture_of_other_formulas": [{"formula": "Au2As3", "space_group": "C2/m", "share_of_atoms": 0.5, "formation_energy_eV_per_atom": -0.048, "structure_is_by_analogy": true}, {"formula": "BiAs", "space_group": "R3m", "share_of_atoms": 0.4, "formation_energy_eV_per_atom": -0.033, "structure_is_by_analogy": true}, {"formula": "AuBi", "space_group": "P6_3/mmc", "share_of_atoms": 0.1, "formation_energy_eV_per_atom": -0.012, "structure_is_from": "Alexandria"}], "energy_above_that_mixture_meV_per_atom": 33}, "notes_on_the_results": {"notes": ["The relaxed crystal is itself among the listed phases, one from Alexandria.", "No moments survive from a start with parallel spins."]}, "run_times": {"relaxation_and_ground_state": ["The learned potential PET-MAD, first guess at the structure, which DFT may not use (4 atoms): 16 s on 4 vCPUs (AMD EPYC).", "r²SCAN single point, 3 runs (4 atoms): from 8 s (360 k-points, light settings) to 12 s (120 k-points, spin-polarised) on 4 vCPUs (AMD EPYC), summing to 31 s.", "r²SCAN relaxation, 2 runs (4 atoms, 6 steps): 8 s (432 k-points) and 26 s (2,520 k-points) on 16 vCPUs (AMD EPYC).", "r²SCAN single point with band energies (4 atoms, 480 k-points, bands at 668 k-points): 11 s on 16 vCPUs (AMD EPYC).", "r²SCAN single point with density of states (4 atoms, 1,764 k-points): 12 s on 16 vCPUs (AMD EPYC).", "r²SCAN+SOC single point with density of states (4 atoms, 1,764 k-points): 43 s on 16 vCPUs (AMD EPYC).", "Together these used 30 vCPU-minutes."]}}